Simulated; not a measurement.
{"formula": "CdS", "space_group": "P6_3mc", "property": "vacancy", "of": {"defect": "S vacancy", "site": ["S", "2b", "1/3", "2/3", 0.4382], "charge": 0}, "method": {"name": "r²SCAN+rVV10 supercell, relaxed in a fixed cell", "program": "dft", "known_error": "In 25 pure metals the vacancy's energy was 0.3 eV from the measured one on average and up to 1.1 eV off, and five vacancies other than O's in compounds with a gap were 0.2 to 1.1 eV too low; no alloy or metallic compound was checked, and of magnetic compounds only two oxides, whose O vacancies were 0.3 and 0.9 eV too high."}, "notes": ["It is in a supercell of 72 atoms that repeats every 12.4 Å.", "In the compound the chemical potential of S is at most its element's, and wherever it is lower, the vacancy costs less by as much.", "Only the neutral defect was calculated, though in a crystal with a gap a charged one may cost less.", "An element's sites are numbered in the order in which the structure lists them.", "The remaining notes are on the crystal's structure and ground state.", "A crystal with this formula and space group has been made, but this one began from another, predicted structure, and needn't have the same arrangement of atoms.", "The gap in r²SCAN+rVV10 is typically 20 to 30% too narrow, by our tests."], "values": {"formation_energy_with_its_atom_put_in_its_element_eV": 2.98, "the_same_with_no_atom_moved_eV": 3.78, "element_as": "orthorhombic S₈ (space group Fddd)", "change_of_net_moment_muB": 0.0}, "structure": {"cell": {"a": 4.141, "c": 13.489}, "sites": [["Cd", "2a", 0, 0, 0], ["Cd", "2b", "1/3", "2/3", 0.2502], ["S", "2a", 0, 0, 0.188], ["S", "2b", "1/3", "2/3", 0.4382]], "relaxed_in": "r²SCAN+rVV10", "starting_structure": "a calculated one from the Alexandria database"}, "ground_state": {"method": "r²SCAN+rVV10", "program": "dft", "energy_above_hull_meV_per_atom": 0, "magnetic_order": "none"}, "notes_on_the_results": {"notes": ["Of the sites that DFT relaxed, the cheapest is S2.", "Relaxing moves the nearest atoms: 4 Cd by between 0.61 Å inwards and 0.46 Å outwards. The distances that shorten by 0.4 Å or more, to under 3.6 Å, are 3 Cd–Cd from 4.13 to 3.08 Å.", "The crystal's gap in r²SCAN+rVV10 is 1.56 eV, and the vacancy leaves no level deep in it, and no free electrons or holes. Its filled levels lie in the valence band or near it, so any electrons that it frees lie that low, which doesn't rule out a deep donor.", "A learned potential (PET-OMat) gave DFT its first guesses. It also pushed the atoms around this vacancy to look for other minima, and the lowest that it reached in that way led DFT to the form that counts. Such a search can miss a still lower one. Also relaxed: S1 from a pushed guess, 0.01 eV higher (its largest move is Cd's 0.65 Å and its shortest new contact is Cd–Cd at 3.08 Å); S2 from its first guess, 0.03 eV higher (its largest move is Cd's 0.63 Å and its shortest new contact is Cd–Cd at 3.27 Å); S1 from its first guess, 0.05 eV higher (its largest move is Cd's 0.64 Å and its shortest new contact is Cd–Cd at 3.29 Å)."]}, "run_times": {"this_property": ["The learned potential PET-OMat, relaxations of a supercell with a vacancy (71 atoms, 2 defect positions): 61 s on 16 vCPUs (AMD EPYC).", "r²SCAN+rVV10 relaxation in a fixed cell, 7 runs (2×2×2 k-mesh): from 36 s (71 atoms, 5 steps) to 60 s (72 atoms, 5 steps) on 16 vCPUs (AMD EPYC), summing to 5.7 min.", "r²SCAN+rVV10 single point, 18 runs (71 atoms): from 19 s (2×2×2 k-mesh) to 64 s (18 k-points) on 16 vCPUs (AMD EPYC), summing to 12 min.", "r²SCAN+rVV10 single point, 2 runs (8 atoms): 11 s (72 k-points) and 13 s (162 k-points) on 4 vCPUs (AMD EPYC).", "Together these used 5.1 vCPU-hours.", "Its runs, timed or not, include those on the perfect crystal, but not any shared ones behind its element's energy."]}}